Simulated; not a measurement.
{"formula": "ScNiB2", "space_group": "Pnma", "property": "electric field gradients and quadrupole couplings", "method": {"name": "r²SCAN", "program": "our DFT code", "known_error": "In our tests on 74 crystals, 83 quadrupole couplings of various elements lay typically 10% from the measured ones, and within 25% four times in five, though small ones can be far off."}, "notes": ["The gradients are for atoms at rest. Vzz is the tensor's principal value of largest size. A coupling is the size of eQVzz/h, for the isotope's tabulated quadrupole moment Q (Stone, IAEA, INDC(NDS)-0833, 2021). A site's number counts its element's sites in the structure's order.", "The gradient at Ni is less sure than the known error says. In our repeats of gradients over 0.3 × 10²¹ V/m² that passed our other checks, our DFT code's and VASP's sizes differed by over a quarter at 17 of 48 sites of Ni and 12 of 44 of Ir, against 4% of all others."], "caution": "Some of these results are doubtful; see the notes after them.", "structure": {"cell": {"a": 5.564, "b": 3.362, "c": 8.807}, "sites": [["Sc", "4c", 0.1307, 0.25, 0.1336], ["Ni", "4c", 0.1226, 0.25, 0.4367], ["B", "4c", 0.0306, 0.25, 0.672], ["B", "4c", 0.2183, 0.25, 0.8346]], "relaxed_in": "r²SCAN", "starting_structure": "a calculated one from the Alexandria database"}, "values": {"sites": {"Sc": {"Vzz_1e21_V_per_m2": -0.96, "asymmetry": 0.07, "isotope": "45Sc", "quadrupole_coupling_size_MHz": 5.1, "highest_NQR_line_MHz": 1.09}, "Ni": {"Vzz_1e21_V_per_m2": -0.79, "asymmetry": 0.9, "isotope": "61Ni", "quadrupole_coupling_size_MHz": 3.08, "highest_NQR_line_MHz": 1.73}, "B1": {"Vzz_1e21_V_per_m2": -0.69, "asymmetry": 0.38, "Vzz_axis": "at 19° to its shortest bond (to B)", "isotope": "11B", "quadrupole_coupling_size_MHz": 0.681, "highest_NQR_line_MHz": 0.349}, "B2": {"Vzz_1e21_V_per_m2": -0.6, "asymmetry": 0.16, "Vzz_axis": "towards a neighbouring B", "isotope": "11B", "quadrupole_coupling_size_MHz": 0.59, "highest_NQR_line_MHz": 0.296}}}, "ground_state": {"method": "r²SCAN", "program": "our DFT code", "energy_above_hull_meV_per_atom": 34, "magnetic_order": "none"}, "notes_on_the_results": {"notes": ["By Löwdin's projections, B1's p orbital along the axis of Vzz holds 0.92 electrons, and the two across it 0.94 each on average; B2's p orbital along the axis of Vzz holds 0.93 electrons, and the two across it 0.94 each on average. These counts move charge from anions to cations, so they compare only between sites with like neighbours, and to about 0.03 electron. In our tests an imbalance of under 0.2 electron followed the gradient poorly.", "At Sc and Ni, a coarser mesh of k-points may change the gradient by up to a quarter, or by 0.04 × 10²¹ V/m² where it is small.", "Where the asymmetry is near 1, Vzz's sign and axis say little."]}, "run_times": {"this_property": ["Our DFT code, r²SCAN single point with electric field gradients, 2 runs (16 atoms): 9 s (528 k-points) and 17 s (1,040 k-points) on 16 vCPUs (AMD EPYC).", "Our DFT code, r²SCAN single point (16 atoms, 528 k-points): 14 s on 16 vCPUs (AMD EPYC).", "Together these used 11 vCPU-minutes."]}}